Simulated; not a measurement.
{"formula": "Zr8C3O2", "space_group": "C2/m", "property": "relaxed structure and formation energy", "method": {"name": "r²SCAN", "program": "dft", "known_error": "On alloys and other crystals with few anions or none in our tests, it missed measured formation enthalpies by 0.05 eV per atom and volumes by 1.5% on average. Its competing phases and elements may have used one too. Put on one zero, their energies agreed within 0.13 meV per atom in nine of ten, but about one magnetic run in fifty ended in another state."}, "notes": ["A learned potential took the relaxation's first steps, and DFT finished it. No distortion of lower symmetry was looked for, except any that an order of spins or orbitals brings, so the crystal may be unstable against one.", "The hull is built from a list of measured and predicted phases of these elements, in the same method. Most of those were relaxed by a learned potential and then loosely by DFT, which in a few left the potential's cell as it was.", "In our tests the cohesive energies of 22 transition metals missed by 0.4 eV per atom on average, and a compound carries its elements' errors in proportion.", "The states at the Fermi level are averaged over about 0.1 eV.", "A label such as Zr1 counts that element's sites, in the structure's order.", "The formation energy is relative to ω-Zr (lower in r²SCAN than its usual form), graphite and O₂ molecules.", "Our list of phases has no other structure of this formula, so none was compared."], "values": {"formation_energy_eV_per_atom": -1.359, "energy_above_hull_meV_per_atom": 76, "cohesive_energy_eV_per_atom": 7.06, "band_gap_eV": 0.0, "states_at_fermi_level_per_eV_per_atom": 0.5, "unenhanced_sommerfeld_coefficient_mJ_per_K2_per_mol_of_atoms": 1.19, "density_g_per_cm3": 6.61, "volume_Å3_per_atom": 15.41, "magnetic_order": "none", "dimensions_of_bonding": 3, "is_polar": false, "nearest_neighbours_Å": {"Zr–C": 2.27, "Zr–O": 2.27}, "neighbours": {"Zr1": "3 C (1 at 2.27 and 2 at 2.28 Å), 1 O at 2.37 Å and 12 Zr at 3.18 to 3.46 Å", "Zr2": "1 O at 2.27 Å, 2 C at 2.29 Å and 12 Zr at 3.15 to 3.46 Å", "Zr3": "2 C at 2.30 and 2.31 Å, 2 O at 2.32 and 2.39 Å and 12 Zr at 3.20 to 3.38 Å", "C1": "6 Zr (2 at 2.27 and 4 at 2.30 Å)", "C2": "6 Zr (2 at 2.28, 2 at 2.29 and 2 at 2.31 Å)", "O": "6 Zr at 2.27 to 2.39 Å"}, "lowest_mixture_of_other_formulas": [{"formula": "Zr6C3O2", "space_group": "C2/m", "share_of_atoms": 0.47, "formation_energy_eV_per_atom": -1.685, "structure_is_from": "Alexandria"}, {"formula": "Zr3O", "space_group": "R-3c", "share_of_atoms": 0.274, "formation_energy_eV_per_atom": -1.52, "structure_is_from": "the Materials Project"}, {"formula": "Zr3C2", "space_group": "Fddd", "share_of_atoms": 0.256, "formation_energy_eV_per_atom": -0.885, "structure_is_from": "OQMD"}], "energy_above_that_mixture_meV_per_atom": 76}, "structure": {"cell": {"a": 10.726, "b": 6.588, "c": 5.671, "beta": 91.16}, "sites": [["Zr", "4i", 0.1186, 0, 0.6732], ["Zr", "4i", 0.3815, 0, 0.3308], ["Zr", "8j", 0.1249, 0.2435, 0.174], ["C", "2a", 0, 0, 0], ["C", "4h", 0, 0.2488, 0.5], ["O", "4i", 0.2604, 0, 0.999]], "relaxed_in": "r²SCAN", "before_relaxation": {"source": "a calculated one from the Alexandria database", "space_group": "C2/m", "cell": {"a": 10.773, "b": 6.613, "c": 5.703, "beta": 91}, "sites": [["Zr", "4i", 0.1186, 0, 0.6727], ["Zr", "4i", 0.3811, 0, 0.3323], ["Zr", "8j", 0.1239, 0.244, 0.1737], ["C", "2a", 0, 0, 0], ["C", "4h", 0, 0.2489, 0.5], ["O", "4i", 0.2607, 0, 0.9987]]}}, "notes_on_the_results": {"notes": ["Through its 3 C and 1 O, Zr1 shares edges with 5 Zr, and corners with 10 Zr (Zr–C/O–Zr 90 to 180°). Through its 2 C and 1 O, Zr2 shares an edge with 1 Zr, and corners with 13 Zr (Zr–C/O–Zr 90 to 179°). Through its 2 C and 2 O, Zr3 shares edges with 4 Zr, and corners with 12 Zr (Zr–C/O–Zr 90 to 180°).", "No lower state came from starting with parallel or opposed spins."]}, "run_times": {"relaxation_and_ground_state": ["The learned potential PET-MAD, first guess at the structure, which DFT may not use (13 atoms): 10 s on 4 vCPUs (Intel Xeon).", "r²SCAN single point, 3 runs (13 atoms): from 11 s (160 k-points, light settings) to 24 s (50 k-points, spin-polarised) on 4 vCPUs (AMD EPYC), summing to 48 s.", "r²SCAN single point, 9 runs: from 10 s to 27 s (both of those: 13 atoms, 180 k-points, spin-polarised, light settings) on 16 vCPUs (AMD EPYC), summing to 2.5 min.", "r²SCAN relaxation (13 atoms, 192 k-points, 6 steps): 15 s on 16 vCPUs (AMD EPYC).", "r²SCAN single point with band energies (13 atoms, 240 k-points, bands at 271 k-points): 18 s on 16 vCPUs (AMD EPYC).", "Together these used 53 vCPU-minutes."]}}